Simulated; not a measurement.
{"formula": "Bi2MgHfO6", "space_group": "R3", "property": "large polarons", "method": {"name": "r²SCAN, by Fröhlich's model and Feynman's solution of it, from the band masses, the Born charges and the vibrations at Γ", "program": "dft", "known_error": "In our tests on six simple semiconductors and halides, the electrons' coupling lay within 20% of the value that follows from measurements in five (listed by Devreese, arXiv:cond-mat/0004497) and was half of it in CuCl (whose measured phonon we took from memory), and holes, edges of d or f bands and compounds of Pb, Bi or Po weren't tested."}, "notes": ["Spin–orbit coupling is left out. Where an edge is made of the levels of Bi or Hf, other than s levels, it can change that carrier's mass severalfold, and the other values change with the mass.", "Masses are in electron masses, at the polar phonons' energy from each band edge, and α is the Fröhlich coupling. The model leaves out short-range forces, which can trap a carrier whatever its α.", "Here k is in the reciprocal vectors of the cell that is given.", "The remaining notes are on the crystal's structure and ground state.", "With spin–orbit coupling a gap in r²SCAN is usually too narrow, so it needn't be nearer the real one than the gap without."], "structure": {"cell": {"a": 5.723, "c": 14.336}, "sites": [["Bi", "3a", 0, 0, 0], ["Bi", "3a", 0, 0, 0.4974], ["Mg", "3a", 0, 0, 0.7142], ["Hf", "3a", 0, 0, 0.2148], ["O", "9b", 0.0991, 0.3613, 0.7781], ["O", "9b", 0.1048, 0.7502, 0.2783]], "relaxed_in": "r²SCAN", "starting_structure": "a guess, made by putting other elements into a known structure and scaling its cell"}, "values": {"electron_frohlich_coupling": 2.12, "electron_polaron_binding_meV": 125, "electron_polaron_mass_m_e": 0.98, "hole_frohlich_coupling": null, "hole_polaron_binding_meV": null, "hole_polaron_mass_m_e": null, "mean_longitudinal_polar_phonon_meV": 58}, "ground_state": {"method": "r²SCAN", "program": "dft", "energy_above_hull_meV_per_atom": 39, "magnetic_order": "none"}, "notes_on_the_results": {"notes": ["ε∞ is 5.16 and ε₀ is 35.6, and 1/ε∞ − 1/ε₀, as a mean over directions, is 0.165. The longitudinal polar modes that screen most lie between 31 and 77 meV.", "Electrons, at the zone-boundary point k = (0, 0.5, 1): the conductivity mass is 0.64, and α uses ⟨√m⟩² = 0.66. Summed over the polar modes, α is 2.12, and with a mean phonon of 57 meV the length √(ħ/2mω) is 10.0 Å. The polaron is bound by 125 meV, and its mass is 0.98.", "Holes, at a point near k = (0.35, −0.18, 0.43): the conductivity mass is 2.1, and α uses ⟨√m⟩² = 2.7. Summed over the polar modes, α is 4.25, and with a mean phonon of 58 meV the length √(ħ/2mω) is 5.0 Å. The polaron is bound by 261 meV, and its mass is 9.2. With the band's anisotropy, the coupling is taken to add to the polaron's mass as α = 5.21 would in a round band. By direction and band, the masses run from about 1.2 to 11 or more, so one mass stands for them only roughly. So heavy a carrier, with so short a length, may really be a small polaron, which this model doesn't describe. None of these numbers for the holes counts as a value, since in r²SCAN another valley at the zone-boundary point k = (0, 0, 1.5), or a flat stretch of the band, lies within 0.05 eV of their edge, and the model leaves that out.", "The remaining notes are on the crystal's structure and ground state.", "Without spin–orbit coupling, a wide gap in r²SCAN of an oxide of Bi is typically within about 10% of the measured edge of absorption."]}, "run_times": {"this_property": ["r²SCAN DFPT Γ-point phonons, permittivity and Born charges with their ground state (10 atoms, 4×4×4 k-mesh, further k-points of its own for the field's response): 23 s on 16 vCPUs (Intel Xeon).", "r²SCAN single point with band energies, 2 runs (10 atoms, 4×4×4 k-mesh): 15 s (bands at 189 k-points) and 16 s (bands at 393 k-points) on 16 vCPUs (Intel Xeon).", "r²SCAN single point with band energies, 4 runs (10 atoms, 4×4×4 k-mesh): from 10 s (bands at 1 k-point) to 12 s (bands at 10 k-points) on 4 vCPUs (Intel Xeon), summing to 43 s.", "Together these used 17 vCPU-minutes."]}}